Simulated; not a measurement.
{"fragment": "Cl", "formula": "Cl", "covered_by": "CH2CHCH2*, 6 in the cell, or 3.8 a nm²", "face": "PtSi(011)", "about": "Part of a network of reactions for the thermal atomic layer deposition of PtSi on itself. The slab was cut from the crystal at rev-vdW-DF2's lattice (a = 5.657, b = 3.626, c = 5.967 Å), and is 8.2 Å thick, with its lowest 50% of atoms held and Si outermost. In rev-vdW-DF2 it had the lowest surface energy of 37 endings of 9 low-index faces that aren't polar, each in its smallest cell, at chemical potentials midway between those of the film's equilibria with its two neighbouring solids. In rev-vdW-DF2's tests of this slab with Cl, CO and an adatom, a finer k-mesh than the energies' moved an energy of adsorption by up to 0.02 eV (1.4%), and more held layers by 0.11 eV (9.7%), where the percentages are of those energies' mean size.", "method": "Plane-wave PAW DFT in our DFT code. rev-vdW-DF2 made the structures and vibrations, from starts that learned potentials proposed, and r²SCAN+rVV10, optB88-vdW and RPBE are single points on those structures. optB88-vdW is close kin to rev-vdW-DF2, so their agreement shows little. RPBE has no dispersion, so it binds large fragments too weakly, to the slab and to each other. A star marks what is adsorbed. Energies are electronic, with no zero-point energy unless they say so. PET-MAD ran with D3 dispersion. The slab is Pt48Si48, with its lowest 48 atoms held, in a cell of 1.58 nm² by 25 Å, with a dipole correction. Its k-mesh is 2×2 shifted for structures and 2×2 shifted for energies, which are extrapolated from a Gaussian smearing of 0.2 eV. Each energy had a search for lower electronic states. rev-vdW-DF2's also tested for a magnet, and the other methods have spin only where it found one. In a bond or a structure the slab's atoms are marked (s) and the layer's (l), and z is from the slab's highest atom under the layer alone. Atoms count as bonded within 1.22 times the sum of their covalent radii plus 0.1 Å, and hollows of different stacking aren't told apart. Wavenumbers are with the slab held still, so by the reduced mass the stretch of a bond to one of its atoms is too low, by up to about half where that atom is much the lighter. The layer is held still too, so the stretch of a heavy atom's bond to one of its light atoms can be several times too low. The layer's copies are spectators, and whatever the equation names is added to them. Every structure has that same count, which stay whole on the slab but are arranged anew, and its energy is taken against the layer alone, as its own search arranged it, which needn't be the lowest way. What is added can squeeze the spectators into the rest of a small cell, which can cost more than on a wide face at this coverage. Only a metal atom that is added, bare or in a complex, may bond to spectators, and not if one of its ligands is their like. Any other bond to one counts as another species, and so as another step. Whether such a layer would form, or last at a process's temperature, isn't tested here.", "the_layer_alone_in_rev-vdW-DF2": {"copies_by_their_bonds": {"C to 1 Si": 4, "C to 1 Pt; C to 1 Si (×2)": 2}}, "known_errors": ["Against 9 binding energies of H, O and small molecules on Ru, Rh and Ir, derived from measurements, the mean absolute error was 0.33 eV (29% of the mean size) in rev-vdW-DF2, 0.49 (43%) in r²SCAN+rVV10, 0.33 (29%) in optB88-vdW and 0.29 (25%) in RPBE. In rev-vdW-DF2, all of them were too strong. RPBE's error is mostly that of NH₃ and two alkanes, which it binds too weakly or not at all. In rev-vdW-DF2, 7 differences between them of over 0.2 eV (0.61 on average) were 25% off, and 100% had the right sign. So rev-vdW-DF2 missed our pass mark (0.2 eV and 25%, with differences under 50% off and 85% right in sign). Trends between faces are barely tested. No measured case had a halogen, a precursor or a large ligand, or was on Mo or a compound.", "That check is of clean faces. Among spectators only two values were checked, water's binding among O on Ru and CO's barrier to burning among O on Rh (with 0.44 of a layer, against the measured 0.5), and the mean absolute error was 0.18 eV (20% of the mean size) in rev-vdW-DF2, 0.33 (37%) in r²SCAN+rVV10, 0.18 (21%) in optB88-vdW and 0.27 (30%) in RPBE. These are too few for a pass.", "A lower arrangement may exist. A fragment that is no step's reactant has seldom had such a start.", "Of 161 random states and tops on covered faces, a search twice as long from another seed found one lower by over 0.1 eV for 29 (18%), by 1.12 eV at most, and only a higher one for 25. It found one for 1 of the 2 that had none.", "In 14 random cases with no spin in the narrower cells, VASP's r²SCAN+rVV10 gave the saddles' heights over their two ends within 0.008 eV of this program's on average (1.0% of their mean size), and 0.04 eV at worst."], "search": "The learned potential PET-MAD relaxed 60 starts, and then 32 changes to the lowest. Some were set aside, as it bonded to a spectator (3 starts). Another learned potential relaxed the lowest again. DFT relaxed 4 of the proposed structures.", "reaction": "Cl(g) → Cl*", "its_energy_eV": {"covered": {"rev-vdW-DF2": -3.59, "r²SCAN+rVV10": -3.64, "optB88-vdW": -3.73, "RPBE": -3.27, "range": "0.46 eV, 13% of their mean size (0.14 eV without RPBE)", "signs": "agree"}, "clean": {"rev-vdW-DF2": -3.82, "r²SCAN+rVV10": -4.0, "optB88-vdW": -3.79, "RPBE": -3.49}}, "rise_from_the_clean_face_eV": {"rev-vdW-DF2": 0.23, "r²SCAN+rVV10": 0.36, "optB88-vdW": 0.06, "RPBE": 0.21, "range": "0.30 eV, 140% of their mean size (0.30 eV without RPBE)", "signs": "agree"}, "in_rev-vdW-DF2": {"bonded": "Cl to 1 Si", "bonded_on_the_clean_face": "Cl to 1 Si", "bonds_to_the_slab_Å": {"Cl1–Si(s)": [2.12]}, "bader_charge_e": -0.73, "work_function_eV": {"the_layer_alone": 4.15, "with_it": 4.41}, "to_the_nearest_spectators_Å": ["Cl1–H(l) 2.77", "Cl1–H(l) 2.85", "Cl1–H(l) 2.89"], "structure_Å": "Cl1 0.00 0.00 2.01; Si(s) -0.35 0.19 -0.07; H(l) 0.22 2.76 2.21; H(l) -2.33 -1.60 2.28; H(l) 2.81 -0.58 1.68"}, "run_times": ["a search for a fragment's layers with the learned potential PET-MAD (208 atoms): 12,442 s on 16 vCPUs (AMD EPYC).", "anneals by molecular dynamics, and relaxations with a learned potential, and not DFT (144 atoms): 141 s on one shared H100.", "relaxations with a learned potential, and not DFT, 2 runs (144 to 145 atoms): 2 to 4 s each on one shared H100.", "rev-vdW-DF2 relaxation of a slab in our DFT code, 8 runs (144 to 145 atoms): 174 to 889 s each on 16 vCPUs (AMD EPYC, Intel Xeon).", "rev-vdW-DF2 single point on a slab in our DFT code, with a search for lower electronic states, 4 runs (144 to 145 atoms): 60 to 573 s each on 16 vCPUs (AMD EPYC, Intel Xeon).", "a search for a fragment's poses with the learned potential PET-MAD (97 atoms): 57 s on 16 vCPUs (AMD EPYC).", "a search for a fragment's poses among spectators with the learned potential PET-MAD (145 atoms): 544 s on 16 vCPUs (AMD EPYC).", "r²SCAN+rVV10 single point on a slab in our DFT code, with a search for lower electronic states, 2 runs (144 to 145 atoms): 285 to 570 s each on 16 vCPUs (AMD EPYC, Intel Xeon).", "optB88-vdW single point on a slab in our DFT code, with a search for lower electronic states, 2 runs (144 to 145 atoms): 73 to 90 s each on 16 vCPUs (AMD EPYC, Intel Xeon).", "RPBE single point on a slab in our DFT code, with a search for lower electronic states, 2 runs (144 to 145 atoms): 58 to 81 s each on 16 vCPUs (AMD EPYC, Intel Xeon).", "rev-vdW-DF2 force constants of an adsorbate by finite differences in our DFT code (145 atoms): 176 s on 16 vCPUs (AMD EPYC)."]}